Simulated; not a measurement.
{"step": "TiCpCl3* → Ti(cyclo[CCHCHCHCH])Cl3* + H*", "covered_by": "CH3CH(CH2)CH3*, 5 in the cell, or 3.7 a nm²", "abbreviations": {"CH3CH(CH2)CH3": "isobutyl, C4H9", "Cp": "cyclopentadienyl, C5H5"}, "face": "γ-TiAl(110)", "about": "Part of a network of reactions for the thermal atomic layer deposition of TiAl on itself. The slab was cut from the crystal at rev-vdW-DF2's lattice (a = 2.808, c = 4.064 Å), and is 8.4 Å thick, with its lowest 57% of atoms held and Al outermost. Its indices are those of the usual four-atom cell, whose a is √2 times that one. In rev-vdW-DF2 it had the lowest surface energy, by only 1 to 3%, of 8 endings of 5 low-index faces that aren't polar, each in its smallest cell, at chemical potentials midway between those of the film's equilibria with its two neighbouring solids. In rev-vdW-DF2's tests of this slab with Cl, CO and an adatom, a finer k-mesh than the energies' moved an energy of adsorption by up to 0.02 eV (1.3%), a wider cell (where the site was the same) by 0.02 eV (1.4%), and more held layers by 0.09 eV (6.0%), where the percentages are of those energies' mean size. The film is taken to be this form of the crystal, though it may grow in another, or be amorphous. The clean slab has no moment in rev-vdW-DF2, but r²SCAN+rVV10 has a magnetic state that is 5 meV an atom lower, which isn't used.", "method": "Plane-wave PAW DFT in our DFT code. rev-vdW-DF2 made the structures and vibrations, from starts that learned potentials proposed, and r²SCAN+rVV10, optB88-vdW and RPBE are single points on those structures. optB88-vdW is close kin to rev-vdW-DF2, so their agreement shows little. RPBE has no dispersion, so it binds large fragments too weakly, to the slab and to each other. A star marks what is adsorbed. Energies are electronic, with no zero-point energy unless they say so. PET-MAD ran with D3 dispersion. The slab is Al48Ti36, with its lowest 48 atoms held, in a cell of 1.37 nm² by 27.5 Å, with a dipole correction. Its k-mesh is 2×2 shifted for structures and 3×3 for energies, which are extrapolated from a Gaussian smearing of 0.2 eV. Each energy had a search for lower electronic states. rev-vdW-DF2's also tested for a magnet, and the other methods have spin only where it found one. In a bond or a structure the slab's atoms are marked (s) and the layer's (l), and z is from the slab's highest atom under the layer alone. Atoms count as bonded within 1.22 times the sum of their covalent radii plus 0.1 Å, and hollows of different stacking aren't told apart. Wavenumbers are with the slab held still, so by the reduced mass the stretch of a bond to one of its atoms is too low, by up to about half where that atom is much the lighter. The layer is held still too, so the stretch of a heavy atom's bond to one of its light atoms can be several times too low. The layer's copies are spectators, and whatever the equation names is added to them. Every structure has that same count, which stay whole on the slab but are arranged anew, and its energy is taken against the layer alone, as its own search arranged it, which needn't be the lowest way. What is added can squeeze the spectators into the rest of a small cell, which can cost more than on a wide face at this coverage. Only a metal atom that is added, bare or in a complex, may bond to spectators, and not if one of its ligands is their like. Any other bond to one counts as another species, and so as another step. Whether such a layer would form, or last at a process's temperature, isn't tested here. Each reactant and product is at its lowest found, in a cell of its own with the whole layer. But TiCpCl3* was sought by landing the free molecule, so a lower form may lie behind a barrier. A path may pass through such a form, and the values still count from the given one.", "the_layer_alone_in_rev-vdW-DF2": {"copies_by_their_bonds": {"C to 1 Al": 4, "C to 1 Al; C to 1 Al and 2 Ti; H to 1 Ti (×2)": 1}, "it_rebuilds_the_face": "It moves atoms of the slab by up to about 1.4 Å."}, "search": "The learned potential PET-MAD began 18 scans and 40 guesses with the bonds half made, tried tops in 112 further arrangements of the spectators, and refined the lowest. DFT tried 3 of its lowest paths, and a lower one may exist. Moves between sites, of the spectators too, are taken to be faster than the step.", "known_errors": ["Against 15 barriers of small molecules on Ru, Rh, Ir and NiAl, derived from measurements (three are those of functionals that match molecular beams, one of them RPBE), the mean absolute error was 0.41 eV (46% of the mean size) in rev-vdW-DF2, 0.50 (55%) in r²SCAN+rVV10, 0.35 (39%) in optB88-vdW and 0.16 (18%) in RPBE. On average rev-vdW-DF2 put the 7 from the gas 0.56 eV (77%) too low, the 5 splittings on the surface 0.29 eV (31%) too low and the 3 recombinations 0.28 eV (22%) too high. In rev-vdW-DF2, 29 differences between them of over 0.2 eV (0.87 on average) were 58% off, and 86% had the right sign. So rev-vdW-DF2 missed our pass mark (0.2 eV and 25%, with differences under 50% off and 85% right in sign). RPBE met it. Trends between faces are barely tested. No measured case had a halogen, a precursor or a large ligand, or was on Mo or a silicide.", "In all 26 whole reactions that were checked against tabulated enthalpies (of metal halides, carbonyls and RuO₄), all four methods put the way from the gaseous precursor to the film too far uphill, by a mean 1.6 to 1.9 eV a molecule (47% to 57% of the mean size). Their spread doesn't show this error, and how it's shared among the steps is unknown.", "That check is of clean faces. Among spectators only two values were checked, water's binding among O on Ru and CO's barrier to burning among O on Rh (with 0.44 of a layer, against the measured 0.5), and the mean absolute error was 0.18 eV (20% of the mean size) in rev-vdW-DF2, 0.33 (37%) in r²SCAN+rVV10, 0.18 (21%) in optB88-vdW and 0.27 (30%) in RPBE. These are too few for a pass.", "A lower arrangement may exist. A fragment that is no step's reactant has seldom had such a start.", "Of 161 random states and tops on covered faces, a search twice as long from another seed found one lower by over 0.1 eV for 29 (18%), by 1.12 eV at most, and only a higher one for 25. It found one for 1 of the 2 that had none.", "In 14 random cases with no spin in the narrower cells, VASP's r²SCAN+rVV10 gave the saddles' heights over their two ends within 0.008 eV of this program's on average (1.0% of their mean size), and 0.04 eV at worst."], "outcome": "The top is a saddle that was converged on DFT's forces, with a negative curvature along its mode. DFT relaxations from its two sides gave the structures before and after it. Those could stop at 0.05 eV/Å, so either may be a shelf and no true minimum.", "top_above_the_reactants_eV": {"covered": {"rev-vdW-DF2": 1.82, "r²SCAN+rVV10": 1.87, "optB88-vdW": 1.85, "RPBE": 3.76, "range": "1.94 eV, 83% of their mean size (0.05 eV without RPBE)"}, "clean": {"RPBE": 1.73}}, "top_above_the_free_molecule_eV": {"covered": {"rev-vdW-DF2": 1.31, "r²SCAN+rVV10": 1.33, "optB88-vdW": 1.11, "RPBE": 4.19, "range": "3.08 eV, 155% of their mean size (0.22 eV without RPBE)", "signs": "agree"}, "clean": {"r²SCAN+rVV10": 0.13, "optB88-vdW": 0.11, "RPBE": 1.52}}, "rise_of_the_top_from_the_clean_face_eV": {"optB88-vdW": 1.0, "RPBE": 2.67, "signs": "agree"}, "rates": {"about": "By transition-state theory, at kT/h over the highest in free energy of the top and the two sides, with no tunnelling, diffusion or count of equivalent paths. Where two fragments meet, a constant is per site, and is to be multiplied by both coverages. The adsorbate's atoms vibrate harmonically on a rigid slab, with imaginary modes and those under 50 cm⁻¹ raised to that, which understates the entropy of what is loosely bound. They leave out the layer's own vibrations and the entropy of its arrangements. The products apart have no energy here, so no rise to them is counted.", "°C": [200, 300, 400], "forward": {"rev-vdW-DF2_zero_point_change_to_the_top_eV": -0.21, "rev-vdW-DF2_prefactor_over_the_top_at_300_°C_per_s": "2.6e+11", "log10_rate_constant_per_s": {"rev-vdW-DF2": [-5.8, -2.8, -0.6], "r²SCAN+rVV10": [-6.3, -3.1, -0.9], "optB88-vdW": [-6.1, -3.0, -0.8], "RPBE": [-26.5, -19.8, -15.1], "range": [20.7, 17.0, 14.5], "range_without_RPBE": [0.5, 0.3, 0.3]}}, "from_the_gas": {"about": "Of an ideal gas that is trapped at every collision, and then either leaves or takes this step, on 15 sites a nm². It assumes a free way to where the path begins, which may be a ready hole in the layer, so the real chance may be orders of magnitude lower.", "collisions_per_site_and_s_at_10_Pa": [5500.0, 5000.0, 4600.0], "log10_chance_per_collision_if_the_way_in_is_free": {"rev-vdW-DF2": [-18.2, -15.9, -14.2], "r²SCAN+rVV10": [-18.3, -16.0, -14.3], "optB88-vdW": [-16.0, -14.1, -12.7], "RPBE": [-48.9, -41.2, -35.8], "range": [32.9, 27.1, 23.1], "range_without_RPBE": [2.3, 1.9, 1.6]}}}, "in_rev-vdW-DF2": {"apart": {"TiCpCl3*": "it lies clear of the slab"}, "along_the_path": {"before": {"eV_against_the_top_on_the_structures_mesh": -1.05, "parting_C6–H7_Å": 1.09, "bonded": "Cl to 1 Al (×2)"}, "top": {"eV_against_the_top_on_the_structures_mesh": 0.0, "parting_C6–H7_Å": 1.54, "bonded": "C to 1 Al and 1 Ti; H to 1 Ti; Cl to 1 Al (×2)"}, "after": {"eV_against_the_top_on_the_structures_mesh": -0.81, "parting_C6–H7_Å": 3.12, "bonded": "C to 1 Al; H to 2 Al and 1 Ti; Cl to 1 Al (×2)"}}, "at_the_top": {"bonds_to_the_slab_Å": {"C6–Al(s)": [2.21], "C6–Ti(s)": [2.54], "H7–Ti(s)": [1.85], "Cl12–Al(s)": [2.47], "Cl14–Al(s)": [2.37]}, "own_bonds_Å": {"Ti1–C2": 2.33, "Ti1–C4": 2.34, "C2–C4": 1.42, "Ti1–C6": 2.42, "C4–C6": 1.47, "Ti1–C8": 2.26, "C6–C8": 1.46, "Ti1–C10": 2.29, "C2–C10": 1.41, "C8–C10": 1.43, "Ti1–Cl12": 2.36, "Ti1–Cl13": 2.23, "Ti1–Cl14": 2.36}, "bader_charge_e": -1.81, "bader_charges_e": {"Ti1": 1.7, "C2": -0.13, "C4": -0.2, "C6": -0.64, "C8": -0.21, "C10": -0.13, "Cl12": -0.73, "Cl13": -0.57, "Cl14": -0.74}, "work_function_eV": {"the_layer_alone": 4.2, "with_it": 4.29}, "moment_of_the_cell_μB": 0.37, "wavenumbers_cm-1": "969i 53 64 85 85 92 106 125 152 154 164 206 226 267 289 335 363 395 424 554 575 600 780 785 801 816 852 892 964 1023 1055 1086 1125 1241 1321 1382 1400 1451 3087 3089 3120 3149", "to_the_nearest_spectators_Å": ["H11–H(l) 2.12", "Cl14–H(l) 2.49", "Cl12–H(l) 2.80"]}}, "notes": ["TiCpCl3* is bound differently on the clean face (Cl to 1 Al (×2)), so the two faces' values are of unlike states.", "In RPBE the reactant lies above the free molecule at this structure, so barriers and rates from that state mean little there."], "doubts": ["Some of these results are doubtful; see the notes after them."], "notes_on_the_results": {"doubts": ["TiCpCl3*, with the layer, moves an atom of the slab by about 1.4 Å, so it doesn't simply lie on the face as that was cut.", "TiCpCl3* on the clean face has a moment, but r²SCAN+rVV10 would make the whole slab a magnet. So that method ran without spin, and its energy includes rev-vdW-DF2's change with spin, of -0.10 eV.", "TiCpCl3* on the clean face has a moment in RPBE that differs from rev-vdW-DF2's by over 2 μB, so that energy may include the slab's own magnetism.", "The top, with the layer, moves an atom of the slab by about 1.76 Å, so it doesn't simply lie on the face as that was cut.", "The top has a moment, but r²SCAN+rVV10 would make the whole slab a magnet. So that method ran without spin, and its energy includes rev-vdW-DF2's change with spin, of -0.02 eV.", "The top has a moment in RPBE that differs from rev-vdW-DF2's by over 2 μB, so that energy may include the slab's own magnetism.", "The clean face's top has a moment, but r²SCAN+rVV10 would make the whole slab a magnet. So that method ran without spin, and its energy includes rev-vdW-DF2's change with spin, of -0.02 eV.", "The clean face's top has a moment in RPBE that differs from rev-vdW-DF2's by over 2 μB, so that energy may include the slab's own magnetism."]}, "run_times": ["a search for a fragment's layers with the learned potential PET-MAD (214 atoms): 9,742 s on 16 vCPUs (AMD EPYC).", "anneals by molecular dynamics, and relaxations with a learned potential, and not DFT (149 atoms): 112 s on one shared H100.", "relaxations with a learned potential, and not DFT (149 atoms): 2 s on one shared H100.", "rev-vdW-DF2 relaxation of a slab in our DFT code, 5 runs (149 atoms): 133 to 330 s each on 16 vCPUs (AMD EPYC).", "rev-vdW-DF2 single point on a slab in our DFT code, with a search for lower electronic states, 3 runs (149 to 163 atoms): 89 to 358 s each on 16 vCPUs (AMD EPYC, Intel Xeon).", "a search for a fragment's poses with the learned potential PET-MAD (98 atoms): 738 s on 16 vCPUs (AMD EPYC).", "a search for a step's saddles with the learned potential PET-MAD, 2 runs (98 to 163 atoms): 2,053 to 6,914 s each on 16 vCPUs (AMD EPYC, Intel Xeon).", "a search for a fragment's poses among spectators with the learned potential PET-MAD (163 atoms): 1,996 s on 16 vCPUs (AMD EPYC).", "rev-vdW-DF2 search for a saddle and its ends in our DFT code, with the learned potential PET-MAD choosing the steps (163 atoms): 4,468 s on 16 vCPUs (Intel Xeon).", "r²SCAN+rVV10 single point on a slab in our DFT code, with a search for lower electronic states, 2 runs (149 to 163 atoms): 266 to 671 s each on 16 vCPUs (AMD EPYC, Intel Xeon).", "optB88-vdW single point on a slab in our DFT code, with a search for lower electronic states (149 atoms): 78 s on 16 vCPUs (AMD EPYC).", "RPBE single point on a slab in our DFT code, with a search for lower electronic states (149 atoms): 63 s on 16 vCPUs (AMD EPYC).", "rev-vdW-DF2 single point on a slab in our DFT code, with a search for lower electronic states (163 atoms): 604 s on 32 vCPUs (Intel Xeon).", "optB88-vdW single point on a slab in our DFT code, with a search for lower electronic states (163 atoms): 337 s on 32 vCPUs (Intel Xeon).", "RPBE single point on a slab in our DFT code, with a search for lower electronic states (163 atoms): 1,106 s on 32 vCPUs (Intel Xeon).", "rev-vdW-DF2 force constants of an adsorbate by finite differences in our DFT code, 3 runs (163 atoms): 600 to 1,953 s each on 16 vCPUs (AMD EPYC, Intel Xeon)."]}